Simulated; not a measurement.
{"formula": "PtSO4", "space_group": "P4_2/m", "property": "refractive index and optical absorption", "method": {"name": "r²SCAN by independent particles, moved to HSE06's gap, without excitons, local fields, phonons or spin–orbit coupling", "program": "dft", "known_error": "In our tests on 54 crystals with direct gaps over 1.2 eV, it missed the refractive index measured below the gap by 3% on average, while Abbe numbers were about a quarter too high, and absorption near the edge was often only half the measured."}, "notes": ["If p, d or f levels of Pt form a band edge, spin–orbit coupling mixes them, which can brighten a weak or forbidden transition, though not one that parity forbids.", "If this gap lies between the filled and the empty d levels of Pt, excitations within that shell can absorb light far below it.", "The onsets share the error of HSE06's gap. We have no test on such crystals, and in our tests on nine compounds of Pd, Pt or Ir without moments, none an oxide, fluoride or chloride, HSE06 missed the measured gap by 0.3 eV on average, either way.", "Coordinates of k are in the reciprocal axes of the conventional cell.", "The remaining notes are on the crystal's structure and ground state.", "In our tests on compounds of Rh, Ir, Pd, Pt or Au with oxygen or a halogen, the gap in r²SCAN was typically 30 to 50% narrower than HSE06's, which may itself be too wide.", "With spin–orbit coupling a gap in r²SCAN is usually too narrow, so it needn't be nearer the real one than the gap without."], "caution": "Some of these results are doubtful; see the notes after them.", "structure": {"cell": {"a": 4.321, "c": 8.829}, "sites": [["Pt", "2c", 0, 0.5, 0], ["S", "2e", 0, 0, 0.25], ["O", "8k", 0.1874, 0.2173, 0.1571]], "relaxed_in": "r²SCAN", "starting_structure": "a calculated one from the Open Quantum Materials Database"}, "values": {"refractive_index_at_long_wavelengths": 1.87, "electronic_permittivity": 3.51, "refractive_index_at_589_nm": 1.91, "refractive_index_at_589_nm_by_polarisation": {"across c": 1.87, "along c": 1.99}, "birefringence_at_long_wavelengths": 0.109, "birefringence_at_589_nm": 0.127, "abbe_number": 32, "onset_of_direct_absorption_at_1_per_μm_eV": 4.39, "onset_above_band_gap_eV": 0.28, "onset_of_direct_absorption_at_10_per_μm_eV": 4.43, "direct_absorption_at_589_nm_per_μm": 0, "efficiency_of_an_ideal_solar_cell_0.5_μm_thick_by_direct_absorption_percent": 0.0}, "ground_state": {"method": "r²SCAN", "program": "dft", "energy_above_hull_meV_per_atom": 0, "magnetic_order": "none"}, "notes_on_the_results": {"notes": ["Every transition is moved up by 1.50 eV, which makes the least direct gap 4.39 eV, as in HSE06. The band gap in HSE06 is 4.11 eV, and without phonons nothing is absorbed between the two.", "The transition across r²SCAN's least direct gap, at a point near k = (0.47, 0.1, 0), is weak: its Kane energy 2|p|²/m is 0.15 eV, as a mean over polarisations (0.00 across c and 0.44 along c). The first transition at that point whose mean Kane energy is 1 eV or more lies 2.49 eV higher. But absorption is strong just above that gap, so the transition across the least direct gap doesn't describe the edge.", "The polarisations' onsets lie close together: their spread, from where one reaches 1 per μm to where all do, is 0.02 eV.", "Up to 11 eV, the mean ε₂, smoothed, has peaks of 2.1 at 4.9 eV, 5.2 at 6.8 eV, 4.6 at 8.3 eV and 3.8 at 10.0 eV.", "Spin–orbit coupling, which is left out, narrows the least direct gap by 0.19 eV, and may move the onsets by as much.", "The remaining notes are on the crystal's structure and ground state.", "An estimate puts this formula's other structure higher. It rests on a stored DFT result in the DFT code's r²SCAN+rVV10, shifted by a fit to the scale of the DFT code's r²SCAN. Only the shift depends on a structure that a learned potential relaxed."]}, "run_times": {"this_property": ["HSE06 single point with band energies (12 atoms, 64 k-points, bands at 1 k-point): 14 s on 16 vCPUs (AMD EPYC).", "r²SCAN single point with independent-particle optics, 2 runs (12 atoms, 100 k-points): 8 s (1 k-point for the optics, 30 empty bands) and 1.9 min (47 empty bands) on 4 vCPUs (AMD EPYC).", "Together these used 12 vCPU-minutes."]}}